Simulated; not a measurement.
{"formula": "Mg3Pd2Al9", "space_group": "Immm", "property": "Bader charges", "method": {"name": "r²SCAN, with Bader's analysis of the density", "program": "our DFT code", "known_error": "In our tests on over 100 crystals, our DFT code's and VASP's mean charges of an element differed by 0.01 e in the median, and by about 0.3 e at most, in perchlorates, where our DFT code's match a calculation with all the electrons."}, "notes": ["Sites are numbered by element in the order of the structure's list, and are given only where an element's atoms differ by 0.05 e or more.", "A Bader charge is not an oxidation state: in a salt it's usually smaller, and in an alloy it also counts how the atoms share the space.", "Our own script averages the atoms' charges, and gives any maximum of the density on a bond between two like atoms of a non-metal or metalloid to those atoms.", "Electrons between the atoms, as in an electride, count as an atom's unless the density has a maximum there."], "structure": {"cell": {"a": 4.211, "b": 9.981, "c": 11.568}, "sites": [["Mg", "2a", 0, 0, 0], ["Mg", "4i", 0, 0, 0.2919], ["Pd", "4h", 0, 0.1628, 0.5], ["Al", "2d", 0.5, 0, 0.5], ["Al", "8l", 0, 0.2875, 0.1415], ["Al", "8l", 0, 0.3694, 0.364]], "relaxed_in": "r²SCAN", "starting_structure": "a calculated one from the Alexandria database"}, "values": {"mean_charges_e": {"Mg": 1.58, "Pd": -2.5, "Al": 0.03}, "charges_of_unlike_sites_e": {"Mg1": 1.54, "Mg2": 1.6, "Al1": 0.82, "Al2": 0.24, "Al3": -0.39}, "mean_basin_volumes_Å3": {"Mg": 6.5, "Pd": 28.2, "Al": 18.6}}, "ground_state": {"method": "r²SCAN", "program": "our DFT code", "energy_above_hull_meV_per_atom": 88, "magnetic_order": "none"}, "run_times": {"this_property": ["Our DFT code, r²SCAN single point with Bader charges (14 atoms, 375 k-points): 10 s on 16 vCPUs (AMD EPYC)."]}}